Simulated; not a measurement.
{"material": "amorphous SiO₂/largely crystalline HfO₂ with an oxide layer of 75% Ta and 25% Be", "family": "dipole layers between amorphous silica and largely crystalline hafnia", "design": {"dopant": "Ta", "codopant": "Be", "share": 25}, "added_cations_1e14_per_cm2": {"Be": 1.81, "Ta": 5.44}, "method": "Learned potentials made this structure. NEP89 quenched the two films, and PET-MAD relaxed them, and then, with every mass set to 25 u, melted the middle of the stack at 5000 K, held it at 3200 K for 4.5 ps, cooled it to 1400 K in 9 ps and then to 100 K, and relaxed it. r²SCAN at 500 eV (PAW, Γ point, dipole correction) then relaxed it for up to 12 steps, towards 0.12 eV/Å. Atoms tagged 0 stayed where the potentials put them, and those tagged 2 moved as one body. The undoped stacks' and crystalline oxides' values were calculated beforehand in the DFT code, with the same PAW files. A threshold shift is the vacuum step of a blank, which is the same stack with a layer of HfO₂, less this stack's.", "check_against_measurements": "This method missed its check: for six elements, differences between mean shifts were 0.32 V off, where 0.25 was allowed and predicting no change gives 0.44. That supports a large change's direction, and not its size. The other quantities are unchecked. No measured shift was compared for Be.", "limits": "There is no silicon channel, gate metal or fixed charge, and the layer was put at the interface by hand. The potentials have no explicit long-range electrostatics. PET-MAD's energies favour large dipoles more than r²SCAN's do, so it probably exaggerates differences between layers. The slab's free faces can set its gap. The melt's height is fixed by an assumed volume for each oxide, which the added thickness mostly repeats.", "note": "This is one small glass. Its step scatters from glass to glass by 0.6 to 1.2 V, depending on the layer, so only the mean of many is a prediction. A state's shares are as the DFT code divides it among the atoms, and another division would give other shares.", "zero_of_the_shifts": "The blank only adds HfO₂ to HfO₂, which should shift nothing, yet its vacuum step lies 0.26 ± 0.05 V from that of the stack with no layer, for an unknown cause. So the zero of these shifts is unsure by about that much, and those from the blank were mostly more negative than the measured ones. This layer's mean shift is negative from the blank and positive from the stack with no layer, so the calculation doesn't show which way it moves a threshold.", "threshold_shift_of_all_cells_V": {"mean": -0.051, "standard_error": 0.069, "cells": 128, "mean_from_the_stack_with_no_layer": 0.214}, "r2SCAN": {"vacuum_step_hafnia_less_silica_eV": -2.024, "slab_gap_eV": 3.781, "highest_filled_state_shares": {"O": 0.94, "Si": 0.03, "Hf": 0.0, "Ta": 0.0, "Be": 0.02}, "lowest_empty_state_shares": {"O": 0.41, "Si": 0.01, "Hf": 0.54, "Ta": 0.03, "Be": 0.0}, "threshold_shift_V": 1.048, "largest_force_left_eV_per_angstrom": 0.261, "dopants": {"Be": {"effective_coordination_number": 2.9, "oxygen_bond_angstrom": 1.535, "share_of_its_oxygens_on_Si": 0.6, "share_of_its_oxygens_on_Hf": 0.2}, "Ta": {"effective_coordination_number": 4.85, "oxygen_bond_angstrom": 1.922, "share_of_its_oxygens_on_Si": 0.12, "share_of_its_oxygens_on_Hf": 0.73}}, "Si_O_Si_bridges": 41, "oxygens_on_one_Si": 14, "O_O_bonds": 0}, "structure_from_the_learned_potentials": {"cell_angstrom": [10.5, 10.5, 30.0], "elements": "O O O O O O Si O Si Si Si O O O O O Si Si Si O O O O O O Si Si Si O O O Si O O O O Si O O O O Si O O O O Si Si O O Si Si O O Si O O O O O Si Si Si Si O O O Si O O O Si O O Hf O O Hf O Hf O O O Hf O Hf O O O O Hf O Hf Hf Hf Hf O O O O O O Hf O O O Hf O Hf O O O O Hf O O Hf Hf O O O Hf O O Hf O Hf O O O Hf Hf O O O Hf Hf O O O O Hf O O O Ta O O O O O O Ta Ta O O Ta O O O Ta Be O Be Ta O O O O", "tags": "1011100110110100010100100110001000010111100100001000111100111110010101012111221222212211122121112112112221111211222212122112211221112212211122211111111111111111111111111", "positions_angstrom": [[7.719, 2.681, 9.934], [5.072, 6.774, 6.79], [5.129, 6.656, 10.403], [7.537, 4.52, 11.704], [0.296, 8.201, 12.217], [7.881, 7.636, 6.453], [1.552, 8.604, 6.796], [6.198, 8.851, 11.067], [4.437, 5.262, 9.996], [4.148, 9.952, 6.628], [8.73, 0.604, 12.114], [3.49, 4.805, 11.252], [2.979, 3.093, 6.698], [2.863, 1.863, 12.706], [3.766, 5.393, 8.52], [9.77, 1.144, 8.885], [4.413, 2.364, 6.929], [2.137, 6.439, 17.42], [8.202, 1.289, 9.289], [5.643, 4.21, 9.788], [1.189, 4.68, 8.279], [5.832, 3.13, 6.621], [2.291, 9.823, 12.297], [2.469, 7.542, 7.66], [9.342, 5.638, 5.732], [0.63, 6.671, 11.904], [3.437, 0.486, 12.198], [9.357, 4.074, 6.179], [6.7, 7.83, 8.645], [0.802, 9.751, 7.659], [1.026, 6.498, 10.316], [0.252, 5.694, 9.14], [4.373, 0.968, 6.081], [9.897, 6.681, 8.14], [2.63, 5.498, 6.197], [7.847, 6.833, 10.686], [3.447, 0.871, 9.082], [5.896, 2.702, 12.005], [0.716, 9.762, 10.154], [8.713, 3.09, 19.012], [9.764, 5.872, 12.288], [7.42, 2.819, 6.901], [1.883, 1.278, 8.899], [2.996, 4.134, 13.988], [0.444, 3.66, 6.091], [4.423, 2.023, 8.517], [1.805, 4.212, 6.823], [0.62, 0.262, 8.898], [10.308, 0.275, 12.331], [3.784, 10.035, 8.221], [9.432, 7.019, 6.6], [6.34, 7.835, 7.067], [4.646, 10.38, 13.084], [9.569, 4.894, 9.942], [6.471, 7.545, 10.207], [1.845, 6.134, 12.791], [8.34, 2.939, 5.493], [7.462, 1.465, 7.834], [6.512, 4.916, 14.511], [3.828, 0.599, 10.615], [5.643, 6.279, 14.376], [8.68, 5.532, 11.137], [3.194, 5.26, 12.801], [3.541, 6.37, 7.245], [8.438, 3.956, 7.577], [8.146, 0.287, 10.574], [2.795, 9.296, 5.923], [6.615, 3.433, 10.794], [5.598, 9.187, 6.503], [8.597, 2.12, 12.57], [0.24, 7.899, 6.056], [0.804, 9.652, 11.758], [7.712, 3.108, 22.489], [6.219, 1.995, 14.78], [9.97, 8.347, 18.961], [8.84, 4.839, 20.867], [7.712, 10.11, 22.49], [3.874, 1.355, 22.986], [0.961, 6.363, 18.686], [1.208, 6.604, 24.081], [7.756, 1.357, 24.446], [10.24, 6.606, 22.687], [10.239, 3.106, 22.689], [5.504, 2.093, 16.517], [2.503, 4.854, 24.457], [1.208, 3.104, 24.082], [8.853, 6.658, 19.032], [3.275, 4.925, 20.861], [6.333, 4.513, 20.086], [7.755, 4.856, 24.444], [6.463, 3.103, 24.076], [3.404, 6.191, 18.498], [9.126, 4.855, 22.974], [2.682, 2.965, 20.36], [9.914, 4.882, 19.065], [4.956, 4.738, 18.257], [0.062, 1.354, 24.502], [8.936, 1.491, 20.948], [7.313, 8.943, 18.384], [5.316, 1.353, 24.507], [6.355, 8.406, 20.726], [6.99, 9.202, 15.852], [1.209, 10.103, 24.082], [0.062, 4.855, 24.503], [2.462, 6.608, 22.5], [6.09, 6.554, 18.603], [6.222, 9.244, 12.957], [6.653, 3.93, 17.275], [10.216, 1.667, 19.323], [10.238, 10.104, 22.691], [4.07, 0.76, 16.326], [3.62, 8.33, 20.813], [4.986, 10.104, 22.694], [6.462, 6.603, 24.075], [2.503, 1.358, 24.458], [5.315, 8.353, 24.507], [2.503, 6.783, 20.34], [9.126, 1.355, 22.974], [7.042, 1.072, 17.396], [2.461, 3.109, 22.499], [7.713, 6.608, 22.489], [7.294, 6.713, 20.348], [4.676, 8.806, 17.282], [2.503, 8.356, 24.456], [3.875, 8.354, 22.984], [1.177, 8.492, 20.094], [7.461, 9.992, 20.319], [5.316, 4.854, 24.507], [7.755, 8.356, 24.444], [6.488, 7.483, 13.761], [2.538, 10.121, 20.43], [7.204, 3.117, 13.532], [0.061, 8.353, 24.504], [4.987, 3.104, 22.694], [3.716, 1.248, 20.902], [6.463, 10.103, 24.076], [9.126, 8.354, 22.974], [9.729, 8.906, 17.089], [1.25, 1.2, 20.451], [1.67, 10.231, 15.555], [4.987, 6.603, 22.692], [3.874, 4.854, 22.986], [2.461, 10.11, 22.5], [4.062, 3.154, 18.97], [0.427, 1.667, 17.424], [8.212, 10.147, 16.881], [9.196, 10.409, 18.978], [4.409, 6.144, 13.346], [7.699, 6.642, 16.302], [8.674, 3.713, 14.853], [9.562, 4.736, 17.164], [8.89, 8.455, 20.784], [0.447, 1.13, 15.66], [3.078, 9.728, 16.836], [7.902, 10.148, 13.095], [1.099, 2.477, 14.647], [6.27, 7.773, 17.061], [2.144, 7.966, 16.953], [2.543, 10.361, 18.45], [9.148, 0.625, 15.489], [7.462, 3.008, 20.473], [3.111, 4.433, 15.605], [5.112, 6.663, 15.885], [2.284, 2.749, 13.711], [7.981, 4.777, 16.176], [2.104, 5.337, 16.307], [4.281, 3.858, 16.461], [6.529, 1.434, 20.24], [0.878, 3.577, 19.572]]}, "structure_after_r2SCAN": {"cell_angstrom": [10.5, 10.5, 30.0], "elements": "O O O O O O Si O Si Si Si O O O O O Si Si Si O O O O O O Si Si Si O O O Si O O O O Si O O O O Si O O O O Si Si O O Si Si O O Si O O O O O Si Si Si Si O O O Si O O O Si O O Hf O O Hf O Hf O O O Hf O Hf O O O O Hf O Hf Hf Hf Hf O O O O O O Hf O O O Hf O Hf O O O O Hf O O Hf Hf O O O Hf O O Hf O Hf O O O Hf Hf O O O Hf Hf O O O O Hf O O O Ta O O O O O O Ta Ta O O Ta O O O Ta Be O Be Ta O O O O", "tags": "1011100110110100010100100110001000010111100100001000111100111110010101012111221222212211122121112112112221111211222212122112211221112212211122211111111111111111111111111", "positions_angstrom": [[7.702, 2.667, 9.94], [5.072, 6.774, 6.79], [5.134, 6.652, 10.391], [7.548, 4.511, 11.674], [0.274, 8.218, 12.22], [7.881, 7.636, 6.453], [1.552, 8.604, 6.796], [6.22, 8.723, 11.266], [4.438, 5.264, 9.988], [4.148, 9.952, 6.628], [8.708, 0.573, 12.092], [3.488, 4.837, 11.258], [2.979, 3.093, 6.698], [2.8, 1.876, 12.659], [3.766, 5.393, 8.52], [9.77, 1.144, 8.885], [4.413, 2.364, 6.929], [2.124, 6.585, 17.411], [8.202, 1.289, 9.289], [5.629, 4.198, 9.78], [1.189, 4.68, 8.279], [5.832, 3.13, 6.621], [2.291, 9.832, 12.292], [2.469, 7.542, 7.66], [9.342, 5.638, 5.732], [0.605, 6.694, 11.896], [3.422, 0.51, 12.179], [9.357, 4.074, 6.179], [6.7, 7.83, 8.645], [0.802, 9.751, 7.659], [1.013, 6.509, 10.316], [0.252, 5.694, 9.14], [4.373, 0.968, 6.081], [9.897, 6.681, 8.14], [2.63, 5.498, 6.197], [7.863, 6.814, 10.649], [3.447, 0.871, 9.082], [5.88, 2.731, 12.019], [0.72, 9.761, 10.152], [8.641, 3.354, 18.953], [9.746, 5.882, 12.273], [7.42, 2.819, 6.901], [1.883, 1.278, 8.899], [2.913, 4.153, 13.956], [0.444, 3.66, 6.091], [4.423, 2.023, 8.517], [1.805, 4.212, 6.823], [0.62, 0.262, 8.898], [10.289, 0.27, 12.32], [3.784, 10.035, 8.221], [9.432, 7.019, 6.6], [6.34, 7.835, 7.067], [4.648, 10.457, 13.084], [9.586, 4.866, 9.932], [6.478, 7.536, 10.218], [1.823, 6.178, 12.788], [8.34, 2.939, 5.493], [7.462, 1.465, 7.834], [6.556, 5.007, 14.4], [3.841, 0.596, 10.61], [5.495, 6.209, 14.535], [8.688, 5.516, 11.105], [3.151, 5.28, 12.791], [3.541, 6.37, 7.245], [8.438, 3.956, 7.577], [8.123, 0.258, 10.557], [2.795, 9.296, 5.923], [6.599, 3.428, 10.789], [5.598, 9.187, 6.503], [8.572, 2.095, 12.53], [0.24, 7.899, 6.056], [0.801, 9.659, 11.753], [7.58, 3.378, 22.44], [6.268, 2.025, 14.752], [9.9, 8.639, 18.945], [8.763, 5.087, 20.818], [7.579, 10.379, 22.441], [3.741, 1.624, 22.937], [0.96, 6.52, 18.664], [1.076, 6.873, 24.032], [7.623, 1.626, 24.397], [10.108, 6.875, 22.638], [10.107, 3.375, 22.64], [5.466, 2.217, 16.445], [2.37, 5.124, 24.408], [1.076, 3.373, 24.033], [8.852, 6.913, 18.983], [3.164, 5.178, 20.848], [6.285, 4.818, 20.008], [7.623, 5.125, 24.395], [6.33, 3.372, 24.027], [3.406, 6.464, 18.49], [8.993, 5.124, 22.925], [2.645, 3.253, 20.254], [9.864, 5.122, 19.024], [4.952, 5.049, 17.969], [-0.07, 1.624, 24.453], [8.86, 1.783, 20.903], [7.319, 9.061, 18.178], [5.184, 1.623, 24.458], [6.252, 8.663, 20.556], [7.107, 9.472, 15.724], [1.076, 10.372, 24.033], [-0.071, 5.125, 24.454], [2.33, 6.877, 22.451], [6.146, 6.791, 18.42], [6.182, 9.289, 13.114], [6.662, 4.082, 17.15], [10.13, 1.916, 19.277], [10.106, 10.373, 22.642], [4.053, 0.881, 16.255], [3.545, 8.573, 20.801], [4.854, 10.373, 22.645], [6.33, 6.872, 24.026], [2.371, 1.627, 24.41], [5.183, 8.622, 24.458], [2.448, 7.03, 20.291], [8.993, 1.624, 22.925], [7.016, 1.283, 17.43], [2.328, 3.378, 22.45], [7.581, 6.877, 22.44], [7.217, 6.96, 20.22], [4.697, 8.795, 16.673], [2.371, 8.626, 24.407], [3.743, 8.623, 22.936], [1.104, 8.741, 20.03], [7.35, 10.258, 20.292], [5.183, 5.123, 24.458], [7.622, 8.625, 24.395], [6.083, 7.704, 14.346], [2.516, 10.366, 20.352], [7.237, 3.141, 13.499], [-0.071, 8.622, 24.455], [4.854, 3.373, 22.645], [3.635, 1.536, 20.842], [6.33, 10.372, 24.027], [8.994, 8.623, 22.925], [9.851, 9.323, 17.093], [1.204, 1.368, 20.269], [1.684, 10.3, 15.452], [4.855, 6.872, 22.644], [3.741, 5.123, 22.937], [2.328, 10.38, 22.451], [3.962, 3.542, 18.848], [0.414, 1.714, 17.424], [8.207, 10.422, 16.868], [9.037, 10.653, 18.984], [4.348, 6.15, 13.418], [7.81, 6.786, 16.121], [8.727, 3.804, 14.789], [9.566, 4.916, 17.116], [8.774, 8.727, 20.743], [0.431, 1.167, 15.659], [3.107, 9.789, 16.676], [7.899, 10.119, 13.092], [1.114, 2.514, 14.676], [6.382, 7.922, 16.77], [2.087, 8.077, 16.854], [2.838, 10.316, 18.409], [9.107, 0.84, 15.404], [7.379, 3.298, 20.41], [3.011, 4.438, 15.574], [5.115, 6.302, 16.138], [2.255, 2.762, 13.682], [8.023, 4.892, 16.076], [2.141, 5.407, 16.367], [4.24, 3.86, 16.304], [6.441, 1.711, 20.21], [0.787, 3.774, 19.528]]}, "run_times": ["melt and quench of 2 cells with the learned potential PET-MAD, 64 runs (169 atoms): 2,091 to 5,476 s each on 4 vCPUs (AMD EPYC, Intel Xeon).", "r²SCAN relaxation, 128 runs (169 atoms): 141 to 1,250 s each on 16 vCPUs (AMD EPYC, Intel Xeon).", "HSE06 single point, 4 runs (169 atoms): 439 to 1,078 s each on 16 vCPUs (AMD EPYC, Intel Xeon)."]}